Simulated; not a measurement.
{"property": "energy of a planar fault", "host": "InN", "host_structure": "wurtzite", "fault": "I1 stacking fault on (0 0 0 1)", "condition": "10×10²⁰ free holes per cm³", "series": ["The I1 stacking fault on (0 0 0 1) in wurtzite InN, by free carriers"], "definition": "The energy is the excess over the perfect crystal, for each unit of the fault's area. The carriers have a uniform background of opposite charge in place of dopants, in the neutral crystal's lattice. The smearing weakens their binding, and a deep level can draw only on the carriers of this short cell.", "method": "r²SCAN, with plane waves and PAW, in a periodic cell of 34 atoms with no vacuum, and one fault in its 49 Å. The stacking defines the structure, so none was searched for. The atoms and the cell relaxed along the normal, keeping the threefold symmetry. The plane waves faded out smoothly about a cutoff of 510 eV, with Gaussian smearing of 0.1 eV, and energies are taken to zero width. It was relaxed on 14×14×1 (generalised) k-points, and its energy is on 29×29×2 (generalised). The DFT code's search for lower electronic states ran on each final structure, and included magnetic ones. HSE06, PBEsol and LDA repeated it as single points on r²SCAN's structures, at 480, 480 and 480 eV. The structures were scaled by 0.998 for PBEsol and 0.988 for LDA, which brings the pure host to that functional's own volume. HSE06 took the coarser mesh, and its energies add r²SCAN's change from that to the finer one. There is no spin–orbit coupling, and no vibration or temperature. Neighbours are listed out to 2.64 Å, or to 1.22 times the nearest one's distance if that is more.", "known_errors": "Against measured intrinsic, I2 and single Shockley faults in 20 semiconductors, the median error was 10% (6 mJ/m²) in r²SCAN, 11% in HSE06, 18% in PBEsol and 29% in LDA. r²SCAN missed by a factor of 1.7 to 4.6 in ZnO, where it was low, and in GaN, InN, BeO, ZnS and ZnSe, where it was high. Other stackings' energies weren't checked. Cells half as long again moved 14 faults' energies by 1.2 mJ/m² (0.5%) on average, and at most by 9 (2.5%). The effect of strain or of carriers hasn't been checked against measurements.", "fault_energy_mJ_per_m2": {"r2SCAN": 41.1, "HSE06": 49.4, "PBEsol": 33.5, "LDA": 33.5}, "agreement": "The methods agree on the sign. They span 15.9, or 40% of their mean size.", "at_the_fault_r2SCAN": {"energy_for_each_cell_of_the_plane_meV": 28.0, "area_of_that_cell_ang2": 10.9, "on_the_coarser_mesh_mJ_per_m2": 41.2, "expansion_along_the_normal_ang": 0.019, "layers_by_cubic_or_hexagonal_stacking": "hhhhhhhhchhhhhhhh", "nearest_inequivalent_atoms": [{"element": "N", "height_ang": -4.65, "stacking": "hexagonal", "neighbours_ang": "3 In at 2.162, 1 In at 2.169", "bader_charge_e": -1.53}, {"element": "In", "height_ang": -3.95, "stacking": "hexagonal", "neighbours_ang": "3 N at 2.162, 1 N at 2.168", "bader_charge_e": 1.56}, {"element": "N", "height_ang": -1.79, "stacking": "hexagonal", "neighbours_ang": "4 In at 2.165", "bader_charge_e": -1.52}, {"element": "In", "height_ang": -1.09, "stacking": "cubic", "neighbours_ang": "3 N at 2.164, 1 N at 2.173", "bader_charge_e": 1.56}, {"element": "N", "height_ang": 1.09, "stacking": "cubic", "neighbours_ang": "3 In at 2.164, 1 In at 2.173", "bader_charge_e": -1.52}, {"element": "In", "height_ang": 1.79, "stacking": "hexagonal", "neighbours_ang": "4 N at 2.165", "bader_charge_e": 1.55}, {"element": "N", "height_ang": 3.95, "stacking": "hexagonal", "neighbours_ang": "3 In at 2.162, 1 In at 2.168", "bader_charge_e": -1.53}, {"element": "In", "height_ang": 4.65, "stacking": "hexagonal", "neighbours_ang": "3 N at 2.162, 1 N at 2.169", "bader_charge_e": 1.56}]}, "perfect_crystal_r2SCAN": {"space_group": "P6_3mc (186)", "unstrained_cell_to_which_the_indices_refer": {"a_ang": 3.548, "b_ang": 3.548, "c_ang": 5.722, "alpha": 90.0, "beta": 90.0, "gamma": 120.0}, "bulk_modulus_at_fixed_shape_and_sites_GPa": 140, "unstrained_gap_eV": 0.08, "atoms": [{"element": "N", "neighbours_ang": "3 In at 2.162, 1 In at 2.170", "bader_charge_e": -1.53}, {"element": "In", "neighbours_ang": "3 N at 2.162, 1 N at 2.170", "bader_charge_e": 1.56}]}, "structure_r2SCAN": {"space_group": "R3m (160)", "cell_ang": [[3.548, 0.0, 0.0], [1.774, 3.072, 0.0], [-1.774, 1.024, 48.657]], "atoms_ang": ["In 0.000 0.000 -0.010", "N 1.774 3.072 2.160", "In 3.548 2.048 2.851", "N 3.548 2.048 5.022", "In 1.774 3.072 5.712", "N 1.774 3.072 7.883", "In 3.548 2.048 8.573", "N 3.548 2.048 10.744", "In 1.774 3.072 11.434", "N 1.774 3.072 13.605", "In 3.548 2.048 14.296", "N 3.548 2.048 16.466", "In 1.774 3.072 17.157", "N 1.774 3.072 19.327", "In 3.548 2.048 20.020", "N 3.548 2.048 22.188", "In 1.774 3.072 22.886", "N 1.774 3.072 25.059", "In 1.774 1.024 25.759", "N 1.774 1.024 27.927", "In 1.774 3.072 28.620", "N 1.774 3.072 30.789", "In 1.774 1.024 31.481", "N 1.774 1.024 33.651", "In 1.774 3.072 34.342", "N 1.774 3.072 36.512", "In 1.774 1.024 37.203", "N 1.774 1.024 39.373", "In 1.774 3.072 40.064", "N 1.774 3.072 42.234", "In 1.774 1.024 42.925", "N 1.774 1.024 45.095", "In 1.774 3.072 45.786", "N 1.774 3.072 47.956"]}, "notes_on_the_results": {"doubts": ["In HSE06 the DFT code warned of excitonic_instability. That is a numerical caution on a cell with little or no gap, and not a finding."]}, "run_times": ["r²SCAN relaxation of the perfect crystal, in the DFT code (4 atoms): 14 s on 8 vCPUs (AMD EPYC).", "r²SCAN relaxation of a fault, with single points of it and of the perfect crystal, in the DFT code (34 atoms): 814 s on 16 vCPUs (Intel Xeon 6975P-C).", "HSE06 single points on r²SCAN's structures, in the DFT code (34 atoms): 2,311 s on 32 vCPUs (AMD EPYC 9755).", "PBEsol search for the perfect crystal's volume, in the DFT code (4 atoms): 5 s on 8 vCPUs (AMD EPYC).", "PBEsol single points on r²SCAN's structures, in the DFT code (34 atoms): 495 s on 16 vCPUs (Intel Xeon Platinum 8488C).", "LDA search for the perfect crystal's volume, in the DFT code (4 atoms): 6 s on 8 vCPUs (AMD EPYC).", "LDA single points on r²SCAN's structures, in the DFT code (34 atoms): 381 s on 16 vCPUs (Intel Xeon)."]}